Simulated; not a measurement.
{"formula": "Ga2AlAsTe3", "space_group": "Cm", "property": "band gap under pressure", "method": {"name": "r²SCAN+rVV10, from cells of slightly less and more volume with the shape and atoms relaxed, at 0 K", "program": "dft", "known_error": "In our tests of r²SCAN on nine mostly stiff crystals without moments, the gap's dE/d ln V was on average 1.0 eV from the measured one and its dE/dP 7 meV per GPa, though a soft crystal's error per GPa can be many times that."}, "notes": ["The slopes leave out spin–orbit coupling, which can change them."], "caution": "The crystal's structure or ground state is in some doubt; see the notes after the results.", "values": {"gap_slope_with_pressure_meV_per_GPa": null, "gap_slope_with_log_volume_eV": null, "least_direct_gap_slope_with_log_volume_eV": -4.29, "hydrostatic_bulk_modulus_GPa": 43.4}, "structure": {"cell": {"a": 13.682, "b": 4.105, "c": 7.17, "beta": 99.07}, "sites": [["Ga", "2a", 0, 0, 0], ["Ga", "2a", 0.2523, 0, 0.7583], ["Al", "2a", 0.4989, 0, 0.5317], ["As", "2a", 0.0681, 0, 0.7024], ["Te", "2a", 0.311, 0, 0.4396], ["Te", "2a", 0.5772, 0, 0.2088], ["Te", "2a", 0.8075, 0, 0.9878]], "relaxed_in": "r²SCAN+rVV10", "starting_structure": "a calculated one, made by putting other elements into a structure from the Materials Project or the Crystallography Open Database and relaxing it with the learned potential PET-OMat"}, "ground_state": {"method": "r²SCAN+rVV10", "program": "dft", "energy_above_hull_meV_per_atom": 23, "band_gap_eV": 0.47, "band_gap_with_spin_orbit_eV": 0.4, "magnetic_order": "none"}, "notes_on_the_results": {"notes": ["With 2% less and more volume (steps of 0.02 in ln V), and the shape and atoms relaxed, the pressure changes by +0.91 and −0.82 GPa, which is a bulk modulus of 43.4 GPa. Each 1% of volume changes a by 0.33%, b by 0.30% and c by 0.35%, and the angles too.", "The r²SCAN+rVV10 gap changes by +21 meV when squeezed and by −87 meV when stretched. Those make no single slope, as the bottom of the conduction bands moves to another k-point when squeezed. The squeezed side alone gives a dE/d ln V of −1.05 eV and the stretched side −4.36, and neither counts as a result.", "The least direct gap changes by +85 meV when squeezed and by −87 meV when stretched, so its dE/d ln V is −4.29 eV and its dE/dP is 98.9 meV per GPa.", "The remaining notes are on the crystal's structure and ground state.", "In r²SCAN+rVV10, a gap as narrow as this crystal's is often half the real one, or less."]}, "run_times": {"this_property": ["r²SCAN+rVV10 relaxation in a fixed cell, 7 runs (7 atoms, 192 k-points): from 14 s (3 steps) to 24 s (5 steps) on 16 vCPUs (AMD EPYC), summing to 2.3 min.", "r²SCAN+rVV10 single point with band energies, 3 runs (7 atoms, 128 k-points, bands at 53 k-points): 18 to 20 s each on 4 vCPUs (AMD EPYC), summing to 57 s.", "Together these used 41 vCPU-minutes."]}}